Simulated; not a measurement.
{"formula": "Cs2Cr(SO4)2·6H2O", "space_group": "P2_1/c", "property": "effective masses", "method": {"name": "r²SCAN+U without spin–orbit coupling or phonons, as the bare bands' conductivity masses, averaged over each edge's carriers at 300 K", "program": "The DFT code and BoltzTraP2 26.3.1"}, "notes": ["A carrier's mass is the harmonic mean over directions.", "The distance to the next band is the least at one k-point, among the states within 0.1 eV of the edge.", "A density-of-states mass is that of one band with both spins which would hold as many carriers.", "The moments are held in their order, which a real crystal may have lost at 300 K. Another order, even of nearly the same energy, can halve or double a heavy mass.", "Values are capped at 50 mₑ. A heavier mass is only rough, and the interpolation's noise can make it far too light.", "These masses can depend strongly on the U, and with the same U two codes differed by a quarter in one of our tests. Real carriers in such a crystal may hop as small polarons, which are left out.", "The remaining notes are on the crystal's structure and ground state.", "In our tests on oxides, the gap in r²SCAN with a U missed measured ones by 0.5 eV on average, and was about as often too wide as too narrow.", "r²SCAN+U can choose the wrong magnetic order, or give one to a crystal that really has none."], "caution": "Some of these results are doubtful; see the notes after them.", "values": {"electron_mass_mₑ": "over 50", "electron_masses_by_direction_mₑ": {"at 19° from the normal to the ab plane": "over 50", "along b": "over 50", "at 19° from a": "over 50"}, "electron_density_of_states_mass_mₑ": 18, "effective_density_of_conduction_states_at_300_K_per_cm3": 2e+21, "conduction_bottom_at": "Γ", "distance_to_the_next_conduction_band_of_its_spin_eV": 0.0, "distance_to_the_conduction_bottom_of_the_other_spin_eV": 0.37, "hole_mass_mₑ": "over 50", "hole_masses_by_direction_mₑ": {"along c": "over 50", "along b": "over 50", "normal to the bc plane": "over 50"}, "hole_density_of_states_mass_mₑ": 16, "effective_density_of_valence_states_at_300_K_per_cm3": 1.6e+21, "valence_top_at": "Γ", "distance_to_the_next_valence_band_of_its_spin_eV": 0.0, "distance_to_the_valence_top_of_the_other_spin_eV": "over 3"}, "structure": {"cell": {"a": 6.326, "b": 12.876, "c": 9.513, "beta": 105.87}, "sites": [["Cs", "4e", 0.3529, 0.1455, 0.6179], ["Cr", "2a", 0, 0, 0], ["H", "4e", 0.0256, 0.6912, 0.6815], ["H", "4e", 0.0843, 0.6044, 0.7999], ["H", "4e", 0.0869, 0.1264, 0.2271], ["H", "4e", 0.31, 0.6422, 0.5321], ["H", "4e", 0.3196, 0.0966, 0.2006], ["H", "4e", 0.3338, 0.5685, 0.4058], ["S", "4e", 0.265, 0.6432, 0.1194], ["O", "4e", 0.0014, 0.1182, 0.8006], ["O", "4e", 0.0576, 0.6742, 0.1532], ["O", "4e", 0.1624, 0.1092, 0.1526], ["O", "4e", 0.2171, 0.5787, 0.9864], ["O", "4e", 0.2912, 0.5697, 0.498], ["O", "4e", 0.3896, 0.7372, 0.1007], ["O", "4e", 0.4023, 0.5814, 0.2442]], "relaxed_in": "r²SCAN+U (U = 1 eV on Cr)", "starting_structure": "a measured one from the Crystallography Open Database"}, "ground_state": {"method": "r²SCAN+U", "program": "dft", "energy_above_hull_meV_per_atom": 31, "magnetic_order": "ferromagnetic", "kind_of_order_is_decided_in_this_method": false}, "notes_on_the_results": {"notes": ["Electrons, whose edge lies at Γ: 360 mₑ at 19° from the normal to the ab plane, 440 along b and 1700 at 19° from a, with a harmonic mean of 530. Their density-of-states mass, that of one band with both spins which would hold as many carriers as all their valleys do, is 18.4 mₑ. At the edge's own wavevector, the next band of its spin lies 0.02 eV higher. Among the states within 0.1 eV of the edge, that vertical distance falls to zero. The other spin's edge lies about 0.37 eV higher.", "Holes, whose edge lies at Γ: 280 mₑ along c, 420 along b and 780 normal to the bc plane, with a harmonic mean of 410. Their density-of-states mass, that of one band with both spins which would hold as many carriers as all their valleys do, is 15.6 mₑ. At the edge's own wavevector, the next band of its spin lies 0.02 eV lower. Among the states within 0.1 eV of the edge, that vertical distance falls to zero. The other spin's edge lies about 3.07 eV lower.", "The gap of these bands, 2.32 eV, is well under HSE06's, 3.97, but HSE06 can overstate the gaps of such compounds, so either may be the nearer.", "A check of the slopes at some points suggests that the interpolation makes the electrons about 12% too heavy.", "The remaining notes are on the crystal's structure and ground state.", "The magnetic order is undecided, since the lowest states are too close to rank with confidence."], "on_the_method": {"known_error": "We have no test on magnets or on bands as narrow as its electrons' and holes', whose masses depend strongly on the functional and the U, and whose real carriers often hop as small polarons."}}, "run_times": {"this_property": ["r²SCAN+U single point with band energies, 5 runs (62 atoms, 48 k-points, spin-polarised): from 85 s (bands at 1 k-point) to 9.8 min (bands at 320 k-points) on 16 vCPUs (Intel Xeon), summing to 22 min.", "BoltzTraP2, band interpolation and Boltzmann transport (62 atoms, 6 bands, 64 irreducible k-points): 3 s on 4 vCPUs (AMD EPYC).", "Together these used 5.9 vCPU-hours."]}}